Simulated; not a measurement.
{"formula": "ZnV3O(PO4)3", "space_group": "P2_1", "property": "band gap", "method": {"name": "HSE06, without phonons or spin–orbit coupling", "program": "dft", "known_error": "In our tests on seven magnetic oxides of Ti or V, HSE06's gap was 0.9 to 2.2 eV wider than the measured one."}, "notes": ["HSE06 can hold up moments and open a false gap in a compound that is really a metal, as many with one d electron or a mixed valence are.", "Coordinates of k are in the reciprocal axes of the conventional cell.", "The remaining notes are on the crystal's structure and ground state.", "r²SCAN+U can choose the wrong magnetic order, or give one to a crystal that really has none.", "With a U, an order of the d orbitals can distort a crystal far more than it really does."], "caution": "The crystal's structure or ground state is in some doubt; see the notes after the results.", "values": {"band_gap_eV": 2.32, "gap_type": "direct", "valence_top_at": "zone-boundary point k = (0.5, 0, 0)", "conduction_bottom_at": "zone-boundary point k = (0.5, 0, 0)", "least_direct_gap_eV": 2.32, "sizes_of_the_largest_moments_within_atomic_spheres_μB": {"V": 1.57}}, "structure": {"cell": {"a": 7.328, "b": 6.245, "c": 10.702, "beta": 100.54}, "sites": [["Zn", "2a", 0.1127, 0, 0.1366], ["V", "2a", 0.1361, 0.0035, 0.7988], ["V", "2a", 0.2722, 0.5051, 0.4485], ["V", "2a", 0.4994, 0.2559, 0.0004], ["P", "2a", 0.1946, 0.5052, 0.1253], ["P", "2a", 0.2233, 0.5042, 0.7697], ["P", "2a", 0.2756, 0.0045, 0.5202], ["O", "2a", 0.0041, 0.0005, 0.9562], ["O", "2a", 0.0954, 0.6903, 0.7972], ["O", "2a", 0.0972, 0.3173, 0.7982], ["O", "2a", 0.1536, 0.508, 0.2595], ["O", "2a", 0.1576, 0.0048, 0.624], ["O", "2a", 0.2269, 0.2021, 0.4357], ["O", "2a", 0.2266, 0.8081, 0.4349], ["O", "2a", 0.2764, 0.5046, 0.6416], ["O", "2a", 0.2893, 0.7181, 0.1004], ["O", "2a", 0.2931, 0.2944, 0.1027], ["O", "2a", 0.373, 0.0087, 0.9107], ["O", "2a", 0.3976, 0.5054, 0.8772], ["O", "2a", 0.4828, 0.0047, 0.5825]], "relaxed_in": "r²SCAN+U (U = 1 eV on V)", "starting_structure": "a calculated one from the Materials Project"}, "ground_state": {"method": "r²SCAN+U", "program": "dft", "energy_above_hull_meV_per_atom": 68, "band_gap_eV": 0.85, "magnetic_order": "ferromagnetic", "kind_of_order_is_decided_in_this_method": false}, "notes_on_the_results": {"notes": ["Both edges belong to the majority spin.", "The valence bands are as high at a point near k = (0.33, 0, 0), to within 0.01 eV.", "The remaining notes are on the crystal's structure and ground state.", "The crystal's relaxation began in space group P2_1/m with 40 atoms in the primitive cell, and didn't keep that symmetry.", "The magnetic order is undecided, since the lowest states are too close to rank with confidence.", "The gap depends on the order: in r²SCAN+U and on the same k-points, another state, with opposed spins and no net moment, has a gap that is 0.05 eV wider."]}, "run_times": {"this_property": ["HSE06 single point with band energies (40 atoms, 18 k-points, bands at 6 k-points, spin-polarised): 3.4 min on 16 vCPUs (AMD EPYC)."]}}